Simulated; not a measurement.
{"formula": "Zr6CO", "space_group": "R32", "property": "Bader charges", "method": {"name": "r²SCAN, with Bader's analysis of the density", "program": "our DFT code", "known_error": "In our tests on over 100 crystals, our DFT code's and VASP's mean charges of an element differed by 0.01 e in the median, and by about 0.3 e at most, in perchlorates, where our DFT code's match a calculation with all the electrons."}, "notes": ["Sites are numbered by element in the order of the structure's list, and are given only where an element's atoms differ by 0.05 e or more.", "A Bader charge is not an oxidation state: in a salt it's usually smaller, and in an alloy it also counts how the atoms share the space.", "Our own script averages the atoms' charges, and gives any maximum of the density on a bond between two like atoms of a non-metal or metalloid to those atoms.", "Electrons between the atoms, as in an electride, count as an atom's unless the density has a maximum there."], "caution": "The crystal's structure or ground state is in some doubt; see the notes after the results.", "structure": {"cell": {"a": 5.693, "c": 31.79}, "sites": [["Zr", "9d", 0.3444, 0, 0], ["Zr", "9e", 0.3447, 0, 0.5], ["Zr", "18f", 0.003, 0.6547, 0.4172], ["C", "6c", 0, 0, 0.2908], ["O", "6c", 0, 0, 0.126]], "relaxed_in": "r²SCAN", "starting_structure": "a calculated one, made by putting other elements into a structure from the Materials Project or the Crystallography Open Database and relaxing it with the learned potential PET-OMat"}, "values": {"mean_charges_e": {"Zr": 0.65, "C": -2.36, "O": -1.51}, "charges_of_unlike_sites_e": {"Zr1": 0.88, "Zr2": 0.39, "Zr3": 0.66}, "mean_basin_volumes_Å3": {"Zr": 20.5, "C": 14.9, "O": 10.6}}, "ground_state": {"method": "r²SCAN", "program": "our DFT code", "energy_above_hull_meV_per_atom": 51, "magnetic_order": "none"}, "notes_on_the_results": {"notes": ["The remaining notes are on the crystal's structure and ground state.", "Another structure of this formula, one from Alexandria in space group P-31c, lies 12 meV per atom below the crystal."]}, "run_times": {"this_property": ["Our DFT code, r²SCAN single point with Bader charges (16 atoms, 392 k-points): 40 s on 16 vCPUs (Intel Xeon)."]}}